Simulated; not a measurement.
{"formula": "Ba7Cr(BO3)6", "space_group": "P-1", "property": "phonon spectrum", "method": {"name": "harmonic phonons by finite displacements in r²SCAN+U", "program": "The DFT code for the forces and phonopy 4.13 for the interpolation, with our own scripts for the force constants and sums", "known_error": "In our tests of r²SCAN on magnetic insulators, mostly with a U, the highest optical frequency at Γ, without any longitudinal shift, was typically 1% from the measured one and at worst 35% (17 crystals), and the entropy, which lacks the spins' part, up to 22% too low (4)."}, "notes": ["The force constants are from frozen waves at 8 distinct wavevectors, on a superlattice that is at least 16 Å across.", "The LO–TO splitting is from Born charges and ε∞ found by perturbation theory with PBEsol+U, on the crystal as relaxed in PBEsol+U, with a U of 2.8 eV on Cr, so the longitudinal modes and the highest frequency are less sure than the rest.", "The optical frequencies at Γ are without the shift of the longitudinal modes.", "The sums over the modes are given whether or not the crystal survives to each temperature, and leave out anharmonicity, thermal expansion and the spins' part.", "An instability between the calculated wavevectors could be missed, as could a weak one to a uniform strain.", "The Debye temperature is that of a Debye spectrum with the same mean frequency, and can lie far from the usual one, which rests on the sound waves.", "The dispersion's lines are in the reciprocal axes of the conventional cell, and run from Γ up to the wave that doubles the primitive cell. A point with * is interpolated, which is least sure for the lowest branches, and can make a real mode imaginary. At ζ = 0 the longitudinal modes have their shift for that direction. Only the lowest and the highest modes are listed, and … stands for the rest.", "Wavevectors q are in the reciprocal axes of the conventional cell.", "The remaining notes are on the crystal's structure and ground state.", "The crystal's structure is within 0.1 Å of space group R-3.", "r²SCAN+U can choose the wrong magnetic order, or give one to a crystal that really has none.", "With a U, an order of the d orbitals can distort a crystal far more than it really does."], "caution": "Some of these results are doubtful; see the notes after them.", "structure": {"cell": {"a": 8.132, "b": 8.139, "c": 8.207, "alpha": 106.04, "beta": 105.63, "gamma": 105.66}, "sites": [["Ba", "1a", 0, 0, 0], ["Ba", "2i", 0.1707, 0.6593, 0.2667], ["Ba", "2i", 0.2681, 0.172, 0.6627], ["Ba", "2i", 0.3399, 0.729, 0.8281], ["Cr", "1h", 0.5, 0.5, 0.5], ["B", "2i", 0.0664, 0.314, 0.3851], ["B", "2i", 0.3138, 0.3842, 0.0657], ["B", "2i", 0.3817, 0.067, 0.3129], ["O", "2i", 0.002, 0.3106, 0.2119], ["O", "2i", 0.0432, 0.7774, 0.5426], ["O", "2i", 0.2077, 0.0022, 0.3106], ["O", "2i", 0.218, 0.4535, 0.9551], ["O", "2i", 0.2526, 0.4248, 0.4998], ["O", "2i", 0.3105, 0.2086, 0.0009], ["O", "2i", 0.4255, 0.5005, 0.2481], ["O", "2i", 0.4562, 0.96, 0.2212], ["O", "2i", 0.4928, 0.2533, 0.4274]], "relaxed_in": "r²SCAN+U (U = 1 eV on Cr)", "starting_structure": "a guess, made by putting other elements into another crystal's structure, and relaxing or resizing it with learned potentials"}, "values": {"has_imaginary_modes": false, "highest_frequency_cm-1": 1342, "optical_frequencies_at_gamma_cm-1": [61, 62, 64, 66, 70, 71, 74, 76, 87, 87, 93, 96, 100, 113, 116, 122, 122, 129, 140, 149, 153, 154, 155, 159, 164, 168, 175, 178, 191, 195, 198, 200, 205, 206, 212, 220, 243, 250, 251, 253, 257, 261, 263, 273, 274, 274, 279, 293, 297, 300, 309, 311, 324, 335, 350, 364, 384, 526, 532, 549, 558, 563, 564, 604, 605, 608, 615, 617, 624, 731, 737, 741, 745, 746, 757, 893, 901, 906, 906, 912, 923, 1097, 1109, 1127, 1130, 1159, 1208, 1276, 1280, 1302, 1306, 1314, 1316], "highest_longitudinal_frequency_at_gamma_cm-1": 1341, "frequencies_at_zone_boundary_cm-1": {"q = (0, 1/2, 0)": [43, 46, 48, 54, 59, 63, 65, 70, 74, 75, 82, 84, 89, 92, 95, 106, 112, 114, 117, 119, 138, 140, 146, 146, 153, 157, 165, 168, 172, 176, 178, 187, 193, 198, 203, 204, 214, 215, 219, 241, 247, 250, 255, 261, 266, 267, 270, 271, 273, 286, 292, 292, 297, 299, 329, 331, 340, 361, 375, 402, 526, 535, 551, 560, 563, 568, 601, 606, 607, 620, 620, 622, 732, 737, 741, 745, 750, 755, 897, 900, 905, 907, 912, 924, 1111, 1117, 1134, 1142, 1164, 1209, 1278, 1294, 1296, 1314, 1317, 1323], "q = (0, 0, 1/2)": [44, 46, 48, 54, 59, 62, 63, 70, 74, 74, 82, 84, 90, 94, 98, 107, 110, 115, 115, 116, 137, 139, 146, 149, 151, 156, 163, 166, 173, 176, 178, 188, 192, 196, 204, 207, 212, 214, 220, 243, 251, 254, 257, 258, 261, 267, 268, 276, 278, 278, 291, 300, 302, 314, 317, 335, 338, 356, 380, 394, 525, 535, 550, 560, 562, 567, 602, 608, 609, 613, 619, 625, 732, 741, 741, 742, 748, 757, 896, 901, 905, 906, 915, 922, 1098, 1125, 1128, 1145, 1159, 1228, 1277, 1279, 1302, 1312, 1324, 1330], "q = (1/2, 0, 0)": [44, 46, 48, 55, 59, 65, 65, 68, 75, 75, 83, 84, 88, 90, 95, 101, 110, 113, 115, 122, 136, 138, 145, 147, 156, 159, 165, 166, 169, 177, 178, 188, 196, 199, 205, 206, 208, 212, 220, 243, 248, 255, 255, 256, 263, 268, 271, 275, 278, 284, 289, 296, 300, 307, 323, 336, 338, 367, 384, 390, 527, 535, 547, 561, 563, 566, 602, 607, 608, 616, 621, 622, 732, 733, 742, 746, 752, 755, 897, 901, 905, 909, 913, 923, 1114, 1117, 1133, 1141, 1166, 1220, 1268, 1290, 1305, 1306, 1315, 1332], "q = (1/2, 0, 1/2)": [45, 47, 49, 53, 54, 63, 71, 71, 72, 76, 77, 84, 88, 93, 97, 102, 104, 108, 114, 126, 127, 142, 144, 149, 152, 154, 164, 165, 170, 178, 185, 187, 193, 198, 205, 212, 214, 215, 221, 244, 251, 252, 256, 256, 265, 265, 274, 274, 280, 287, 290, 298, 299, 310, 319, 330, 338, 353, 382, 400, 529, 534, 548, 563, 564, 568, 600, 606, 606, 618, 620, 623, 732, 732, 741, 750, 751, 757, 894, 900, 904, 908, 915, 922, 1106, 1116, 1122, 1133, 1152, 1231, 1267, 1283, 1296, 1310, 1330, 1340], "q = (1/2, 1/2, 0)": [46, 46, 48, 52, 56, 64, 71, 74, 74, 76, 81, 81, 89, 93, 94, 101, 104, 113, 116, 124, 129, 142, 144, 152, 152, 154, 163, 163, 172, 178, 182, 188, 196, 199, 202, 202, 216, 218, 225, 242, 247, 250, 253, 260, 263, 264, 273, 274, 281, 286, 287, 296, 300, 311, 322, 329, 338, 352, 376, 409, 527, 539, 549, 564, 564, 566, 603, 604, 609, 614, 621, 624, 730, 740, 741, 747, 751, 757, 895, 899, 905, 910, 912, 923, 1101, 1107, 1128, 1139, 1156, 1219, 1273, 1285, 1296, 1311, 1326, 1339], "q = (0, 1/2, 1/2)": [46, 47, 49, 53, 54, 63, 72, 72, 73, 77, 79, 83, 88, 92, 95, 98, 105, 112, 114, 130, 130, 141, 142, 149, 152, 154, 161, 166, 170, 178, 183, 186, 197, 197, 205, 205, 213, 216, 232, 238, 249, 249, 255, 257, 262, 267, 275, 275, 278, 285, 290, 298, 300, 305, 324, 329, 338, 349, 372, 411, 525, 534, 553, 562, 562, 570, 601, 605, 606, 617, 622, 623, 732, 737, 741, 745, 752, 756, 895, 900, 905, 907, 915, 922, 1107, 1116, 1125, 1131, 1150, 1227, 1271, 1285, 1303, 1309, 1330, 1332], "q = (1/2, 1/2, 1/2)": [48, 50, 50, 52, 58, 61, 71, 74, 76, 76, 77, 79, 87, 90, 96, 98, 104, 106, 108, 122, 138, 142, 147, 148, 157, 159, 161, 165, 166, 167, 187, 193, 194, 196, 198, 204, 215, 219, 223, 240, 249, 250, 250, 255, 258, 271, 276, 280, 284, 284, 288, 289, 303, 313, 323, 328, 332, 370, 379, 392, 526, 540, 548, 563, 568, 571, 599, 603, 605, 614, 620, 626, 730, 733, 745, 745, 752, 758, 896, 899, 904, 910, 915, 923, 1108, 1114, 1125, 1138, 1151, 1224, 1273, 1275, 1299, 1312, 1327, 1342]}, "dispersion_cm-1": {"(ζ, 0, 0)": {"ζ = 0": [0, 0, 0, 62, 62, 64, 69, 71, 71, 74, 76, 87, 87, 93, 96, 100, 114, "…", 1280, 1306, 1307, 1314, 1326], "ζ = 1/4*": [27, 28, 49, 56, 62, 64, 67, 68, 70, 75, 80, 84, 90, 92, 94, "…", 1287, 1305, 1306, 1314, 1329], "ζ = 1/2": [44, 46, 48, 55, 59, 65, 65, 68, 75, 75, 83, 84, 88, 90, 95, 101, "…", 1290, 1305, 1306, 1315, 1332]}, "(0, ζ, 0)": {"ζ = 0": [0, 0, 0, 61, 62, 65, 67, 71, 71, 76, 76, 87, 87, 93, 96, 100, 113, "…", 1292, 1302, 1306, 1314, 1319], "ζ = 1/4*": [26, 28, 49, 57, 61, 63, 66, 69, 70, 76, 82, 83, 90, 92, 97, "…", 1293, 1298, 1311, 1317, 1320], "ζ = 1/2": [43, 47, 48, 54, 59, 63, 65, 70, 74, 75, 82, 84, 89, 92, 95, "…", 1294, 1296, 1315, 1317, 1323]}, "(0, 0, ζ)": {"ζ = 0": [0, 0, 0, 62, 63, 65, 66, 71, 71, 74, 76, 87, 87, 93, 96, 100, 115, "…", 1280, 1306, 1314, 1315, 1324], "ζ = 1/4*": [26, 27, 49, 57, 62, 63, 66, 67, 72, 75, 81, 82, 90, 91, 96, "…", 1279, 1304, 1311, 1322, 1327], "ζ = 1/2": [44, 46, 48, 54, 59, 62, 63, 70, 74, 74, 82, 84, 90, 94, 98, "…", 1279, 1302, 1312, 1324, 1330]}}, "density_of_states": {"bin_width_cm-1": 100, "percent_of_modes": [16, 19, 19, 8, 0, 6, 6, 6, 2, 5, 0, 5, 4, 4]}, "mean_frequency_cm-1": 445, "mean_frequency_by_element_cm-1": {"Ba": 99, "Cr": 319, "B": 870, "O": 446}, "debye_temperature_of_the_mean_frequency_K": 855, "widest_gap_cm-1": 173, "branch_groups": [{"branches": 57, "range_cm-1": [0, 340], "kinetic_energy_percent": {"O": 56, "Ba": 37}}, {"branches": 3, "range_cm-1": [349, 412], "kinetic_energy_percent": {"Cr": 55, "O": 38}}, {"branches": 6, "range_cm-1": [525, 571], "kinetic_energy_percent": {"O": 92}}, {"branches": 6, "range_cm-1": [599, 627], "kinetic_energy_percent": {"O": 88, "B": 10}}, {"branches": 6, "range_cm-1": [730, 758], "kinetic_energy_percent": {"B": 79, "O": 21}}, {"branches": 5, "range_cm-1": [893, 915], "kinetic_energy_percent": {"O": 96}}, {"branches": 1, "range_cm-1": [922, 924], "kinetic_energy_percent": {"O": 100}}, {"branches": 6, "range_cm-1": [1097, 1231], "kinetic_energy_percent": {"B": 71, "O": 29}}, {"branches": 6, "range_cm-1": [1267, 1342], "kinetic_energy_percent": {"B": 74, "O": 26}}], "zero_point_energy_meV_per_atom": 82.8, "vibrational_free_energy_meV_per_atom": {"50 K": 82, "100 K": 80, "200 K": 68, "298 K": 49, "600 K": -41, "1000 K": -213}, "vibrational_entropy_J_per_K_mol_atoms": {"50 K": 2.5, "100 K": 7.1, "200 K": 15.2, "298 K": 21.5, "600 K": 35.3, "1000 K": 47.0}, "isochoric_heat_capacity_J_per_K_mol_atoms": {"50 K": 4.4, "100 K": 9.1, "200 K": 14.4, "298 K": 17.3, "600 K": 21.8, "1000 K": 23.6}, "isochoric_specific_heat_at_298_K_J_per_g_K": 0.406, "mean_on_site_force_constant_N_per_m": {"Ba": 105, "Cr": 378, "B": 580, "O": 279}, "rms_displacement_along_one_axis_at_298_K_Å": {"Ba": 0.101, "Cr": 0.075, "B": 0.089, "O": 0.106}, "rms_displacement_along_one_axis_at_0_K_Å": {"Ba": 0.039, "Cr": 0.038, "B": 0.055, "O": 0.062}, "rms_displacement_by_axis_at_298_K_Å": {"Ba": {"a": 0.1, "b": 0.101, "c": 0.101}, "Cr": {"a": 0.078, "b": 0.076, "c": 0.076}, "B": {"a": 0.09, "b": 0.09, "c": 0.09}, "O": {"a": 0.108, "b": 0.108, "c": 0.107}}}, "ground_state": {"method": "r²SCAN+U", "program": "dft", "energy_above_hull_meV_per_atom": 19, "magnetic_order": "ferromagnetic", "kind_of_order_is_decided_in_this_method": false}, "notes_on_the_results": {"notes": ["The zone's boundary is listed only where a wave doubles the cell. The softest mode there has 82% of its kinetic energy on Ba and 12% on O. Ba moves furthest.", "The forces are those of its calculated ferromagnetic order at 0 K.", "Its d or f orbitals are ordered, and how its modes split depends on which of their states the search found.", "The remaining notes are on the crystal's structure and ground state.", "The crystal's relaxation began in space group R-3 with 32 atoms in the primitive cell, and didn't keep that symmetry.", "The magnetic order is undecided, since the lowest states are too close to rank with confidence. The spins lie 8.1 Å or more apart and hardly couple, so they would be paramagnetic at all but the lowest temperatures.", "In our tests on oxides of tetravalent or pentavalent Cr, so narrow a gap in r²SCAN with a U was typically a quarter of HSE06's. So it may be several times too narrow, though the only one that we could set against measurement was too wide."]}, "run_times": {"this_property": ["r²SCAN+U single point, 448 runs (spin-polarised): from 86 s (32 atoms, 6×6×6 k-mesh) to 21 min (64 atoms, 108 k-points) on 16 vCPUs, summing to 54 h.", "PBEsol+U single point, 6 runs (32 atoms, spin-polarised): from 20 s to 36 s (both of those: 3×3×3 k-mesh) on 16 vCPUs, summing to 2.7 min.", "PBEsol+U search for the lowest filling of the orbitals (32 atoms, 8 k-points, spin-polarised, light settings): 7.2 min on 4 vCPUs (Intel Xeon).", "PBEsol+U relaxation, 2 runs (32 atoms, spin-polarised): 44 s (48 k-points, 10 steps) and 69 s (96 k-points, 2 steps) on 16 vCPUs.", "PBEsol+U single point with band energies, 2 runs (32 atoms, 96 k-points, spin-polarised): 93 s (bands at 98 k-points) and 2.8 min (bands at 199 k-points) on 16 vCPUs (Intel Xeon).", "PBEsol+U DFPT permittivity and Born charges with their ground state (32 atoms, 96 k-points, further k-points of its own for the field's response, spin-polarised): 15 min on 16 vCPUs (Intel Xeon).", "phonopy, phonon spectrum and thermal properties from given force constants (32 atoms): 18 s on 4 vCPUs (AMD EPYC).", "phonopy, phonon density of states from given force constants (32 atoms): 7 s on 4 vCPUs (AMD EPYC).", "phonopy, phonon dispersion from given force constants (32 atoms): 2 s on 4 vCPUs (AMD EPYC).", "Together these used 872 vCPU-hours."]}}